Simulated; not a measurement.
{"material": "amorphous Ga₂O₃ on 3C-SiC", "family": "amorphous insulators on silicon, germanium and other cubic channels", "design": {"channel": "3C-SiC", "host": "Ga", "guest": null, "share": 0.2, "nitrogen": 0}, "what": "one periodic stack of amorphous Ga₂O₃ and 3C-SiC(001), with two interfaces", "formula": "Ga40C60O80Si70", "method": "A stack is periodic, with two abrupt interfaces on 3C-SiC(001), and has no native oxide, interlayer, hydrogen or fixed charge. Both of the channel's faces end in Si. The insulator has just enough extra anions to take the electrons of the faces' cut bonds. The insulator was melted and quenched between the faces by the learned potential PET-MAD, with every mass set to 25 u, under restraints that keep the channel whole, its back bonds free of anions, the anions apart and the film unpolarised. Then r²SCAN relaxed it for up to about eight steps at one k-point, with the channel's inner planes held, and lined up the two sides by the potentials at their atoms. The insulator's edges are medians over 6 cells of the glass alone, which PET-MAD quenched and r²SCAN relaxed. They are from PBE0 with 1/ε∞ of exact exchange, in one snapshot of PET-MAD's zero-point and 300 K vibrations. The channel's edges are HSE06's at r²SCAN's lattice, with the valence edge raised as spin–orbit coupling raises r²SCAN's. The code is our DFT code, but for the channel's lattice and spin–orbit shift and the glass's ε∞, which are VASP's.", "check_against_measurements": {"summary": "This method failed its check, against internal photoemission from one group on 12 channels and photoemission from seven groups on silicon. Between channels, a change in the insulator's conduction edge over the channel's valence edge was 0.68 eV off (root mean square), where 0.5 was allowed and predicting no change gives 0.70. A change of insulator was 0.69 eV off for electrons, against 0.64, and 0.87 for holes, against 0.92. Without silica, both were about twice as far off as predicting no change. Against internal photoemission, the conduction edges of insulators other than silica lay 0.5 eV too low on silicon, on average, and 0.5 eV too high on germanium. Barriers for holes were 0.7 eV too high on average, and Al₂O₃'s and HfO₂'s on silicon 0.9 to 2.3 eV too high. Nine of the alloy channels weren't compared, SiGe among them. The channel's gap, which the barrier for electrons subtracts, is unchecked, as are the density, the permittivity and the bonds.", "properties": {}}, "caveats": ["The potential feels no long-range field, and it sets where the ions near the interface end up, and so the interface's dipole. Melting eight pairs again in r²SCAN moved their mean barriers by up to 0.7 eV, and the standard errors leave that out.", "A stack has a gap if r²SCAN gives it over 0.3 eV at its one k-point. The others are averaged in, and the mean is unsound if they are the majority.", "By our own rule, a cell is partly crystallised if its cations' strongest Bragg peak is over half a perfect crystal's. Glassy ones have 0.15 to 0.4 of it, and some lie between.", "The hybrid's gaps of these glasses can miss those of real films by about 2 eV either way. Silica's is 9.9 eV against a measured 8.9 (Afanas'ev and Stesmans, 2000)."], "this_stack": {"electron_barrier_ev": -0.203, "hole_barrier_ev": 2.668, "r2scan_gap_at_one_k_point_ev": 1.806}, "mean_of_all_stacks": {"electron_barrier_ev": -0.382, "hole_barrier_ev": 2.847, "percent_with_a_gap": 100.0}, "partly_crystallised": false, "strongest_bragg_peak_of_the_cations": 0.337, "mean_atom_of_the_channel_faces": {"bonds_to_insulator_anions": 2.0, "bonds_to_insulator_cations": 0.0, "bonds_along_the_face": 0.0, "share_with_under_four_bonds": 0.0}, "largest_force_left_ev_angstrom": 0.051, "quench_ps": 14.4, "structure_from_learned_potential": {"lattice_angstrom": [[8.708, 4.354, 0.0], [-4.354, 8.708, 0.0], [0.0, 0.0, 30.812]], "sites_fractional": [["Si", 0.9996, 0.0001, 0.4229], ["Si", 0.2984, 0.0807, 0.4285], ["Si", 0.2273, 0.4001, 0.4281], ["Si", 0.5093, 0.5062, 0.4215], ["Si", 0.4233, 0.8266, 0.427], ["Si", 0.7136, 0.9033, 0.4204], ["Si", 0.5782, 0.1962, 0.4193], ["Si", 0.8634, 0.2958, 0.4277], ["Si", 0.795, 0.5991, 0.4209], ["Si", 0.0817, 0.6858, 0.4241], ["C", 0.2517, 0.2457, 0.3915], ["C", 0.3522, 0.9505, 0.3866], ["C", 0.4498, 0.6596, 0.3911], ["C", 0.5463, 0.3527, 0.3862], ["C", 0.6481, 0.05, 0.3868], ["C", 0.7537, 0.7502, 0.3864], ["C", 0.8453, 0.4451, 0.3889], ["C", 0.944, 0.1554, 0.3915], ["C", 0.0512, 0.8464, 0.3895], ["C", 0.149, 0.5415, 0.3901], ["Si", 0.1002, 0.2032, 0.3558], ["Si", 0.2014, 0.8981, 0.3536], ["Si", 0.2989, 0.6019, 0.3549], ["Si", 0.3949, 0.2986, 0.3533], ["Si", 0.4987, 0.9997, 0.3518], ["Si", 0.5992, 0.7027, 0.3532], ["Si", 0.6978, 0.3987, 0.3522], ["Si", 0.7992, 0.102, 0.3531], ["Si", 0.9031, 0.7995, 0.3524], ["Si", 0.0002, 0.4945, 0.3541], ["C", 0.15, 0.05, 0.318], ["C", 0.45, 0.15, 0.318], ["C", 0.35, 0.45, 0.318], ["C", 0.65, 0.55, 0.318], ["C", 0.55, 0.85, 0.318], ["C", 0.85, 0.95, 0.318], ["C", 0.75, 0.25, 0.318], ["C", 0.05, 0.35, 0.318], ["C", 0.95, 0.65, 0.318], ["C", 0.25, 0.75, 0.318], ["Si", 0.0, 0.0, 0.2826], ["Si", 0.3, 0.1, 0.2826], ["Si", 0.2, 0.4, 0.2826], ["Si", 0.5, 0.5, 0.2826], ["Si", 0.4, 0.8, 0.2826], ["Si", 0.7, 0.9, 0.2826], ["Si", 0.6, 0.2, 0.2826], ["Si", 0.9, 0.3, 0.2826], ["Si", 0.8, 0.6, 0.2826], ["Si", 0.1, 0.7, 0.2826], ["C", 0.25, 0.25, 0.2473], ["C", 0.35, 0.95, 0.2473], ["C", 0.45, 0.65, 0.2473], ["C", 0.55, 0.35, 0.2473], ["C", 0.65, 0.05, 0.2473], ["C", 0.75, 0.75, 0.2473], ["C", 0.85, 0.45, 0.2473], ["C", 0.95, 0.15, 0.2473], ["C", 0.05, 0.85, 0.2473], ["C", 0.15, 0.55, 0.2473], ["Si", 0.1, 0.2, 0.212], ["Si", 0.2, 0.9, 0.212], ["Si", 0.3, 0.6, 0.212], ["Si", 0.4, 0.3, 0.212], ["Si", 0.5, 1.0, 0.212], ["Si", 0.6, 0.7, 0.212], ["Si", 0.7, 0.4, 0.212], ["Si", 0.8, 0.1, 0.212], ["Si", 0.9, 0.8, 0.212], ["Si", 1.0, 0.5, 0.212], ["C", 0.15, 0.05, 0.1766], ["C", 0.45, 0.15, 0.1766], ["C", 0.35, 0.45, 0.1766], ["C", 0.65, 0.55, 0.1766], ["C", 0.55, 0.85, 0.1766], ["C", 0.85, 0.95, 0.1766], ["C", 0.75, 0.25, 0.1766], ["C", 0.05, 0.35, 0.1766], ["C", 0.95, 0.65, 0.1766], ["C", 0.25, 0.75, 0.1766], ["Si", 0.0, 0.0, 0.1413], ["Si", 0.3, 0.1, 0.1413], ["Si", 0.2, 0.4, 0.1413], ["Si", 0.5, 0.5, 0.1413], ["Si", 0.4, 0.8, 0.1413], ["Si", 0.7, 0.9, 0.1413], ["Si", 0.6, 0.2, 0.1413], ["Si", 0.9, 0.3, 0.1413], ["Si", 0.8, 0.6, 0.1413], ["Si", 0.1, 0.7, 0.1413], ["C", 0.25, 0.25, 0.106], ["C", 0.35, 0.95, 0.106], ["C", 0.45, 0.65, 0.106], ["C", 0.55, 0.35, 0.106], ["C", 0.65, 0.05, 0.106], ["C", 0.75, 0.75, 0.106], ["C", 0.85, 0.45, 0.106], ["C", 0.95, 0.15, 0.106], ["C", 0.05, 0.85, 0.106], ["C", 0.15, 0.55, 0.106], ["Si", 0.0999, 0.2021, 0.0718], ["Si", 0.1985, 0.9009, 0.0714], ["Si", 0.2977, 0.5975, 0.0681], ["Si", 0.4007, 0.301, 0.0694], ["Si", 0.5015, 0.9994, 0.0717], ["Si", 0.599, 0.6963, 0.0696], ["Si", 0.697, 0.4024, 0.0694], ["Si", 0.7989, 0.1026, 0.0716], ["Si", 0.9007, 0.8016, 0.0702], ["Si", 0.0032, 0.5027, 0.0691], ["C", 0.1498, 0.0528, 0.0371], ["C", 0.4528, 0.1462, 0.0363], ["C", 0.347, 0.4461, 0.0305], ["C", 0.6441, 0.5483, 0.032], ["C", 0.5521, 0.8516, 0.0367], ["C", 0.8485, 0.9546, 0.0365], ["C", 0.7507, 0.2504, 0.036], ["C", 0.0504, 0.3483, 0.0355], ["C", 0.9552, 0.6554, 0.0313], ["C", 0.2458, 0.7542, 0.0343], ["Si", 0.9933, 0.0221, 0.0036], ["Si", 0.3042, 0.0897, 0.0027], ["Si", 0.1998, 0.3713, 0.9975], ["Si", 0.4878, 0.4942, 0.9886], ["Si", 0.4022, 0.8039, 0.003], ["Si", 0.7011, 0.8997, 0.0017], ["Si", 0.6039, 0.1934, 0.0016], ["Si", 0.8973, 0.3081, 0.0013], ["Si", 0.7972, 0.6019, 0.0002], ["Si", 0.0968, 0.738, 0.9951], ["Ga", 0.9093, 0.6924, 0.8554], ["Ga", 0.5614, 0.6104, 0.5507], ["O", 0.9627, 0.709, 0.7964], ["O", 0.7525, 0.517, 0.6319], ["O", 0.7266, 0.1767, 0.5386], ["O", 0.9463, 0.1619, 0.9764], ["O", 0.4167, 0.478, 0.9335], ["O", 0.5811, 0.848, 0.4467], ["O", 0.1563, 0.7042, 0.945], ["O", 0.5421, 0.7058, 0.6022], ["O", 0.5816, 0.9347, 0.5332], ["Ga", 0.15, 0.8359, 0.9], ["O", 0.0743, 0.3836, 0.7921], ["Ga", 0.4072, 0.354, 0.6139], ["O", 0.2446, 0.3911, 0.8746], ["O", 0.7512, 0.7539, 0.9758], ["Ga", 0.0623, 0.8534, 0.7729], ["O", 0.8538, 0.9508, 0.4476], ["O", 0.721, 0.0184, 0.8522], ["O", 0.217, 0.0036, 0.8929], ["O", 0.6783, 0.7506, 0.6909], ["O", 0.0698, 0.2041, 0.5537], ["Ga", 0.2121, 0.2217, 0.6882], ["O", 0.5675, 0.3779, 0.8507], ["O", 0.9424, 0.9953, 0.7891], ["Ga", 0.7367, 0.3544, 0.5159], ["O", 0.2319, 0.8897, 0.8001], ["Ga", 0.2428, 0.6504, 0.5147], ["Ga", 0.9469, 0.422, 0.6802], ["O", 0.5239, 0.4269, 0.6587], ["Ga", 0.7223, 0.8554, 0.5647], ["Ga", 0.0462, 0.3797, 0.5207], ["Ga", 0.2145, 0.1191, 0.5849], ["O", 0.2152, 0.7056, 0.6546], ["O", 0.1185, 0.5459, 0.5444], ["Ga", 0.9318, 0.5202, 0.7873], ["O", 0.775, 0.3363, 0.6951], ["O", 0.9115, 0.9359, 0.6629], ["Ga", 0.3776, 0.0192, 0.8664], ["Ga", 0.2853, 0.7409, 0.7109], ["O", 0.3477, 0.9198, 0.4661], ["O", 0.5812, 0.4352, 0.5337], ["O", 0.7469, 0.4906, 0.7801], ["O", 0.9463, 0.5073, 0.8537], ["O", 0.6691, 0.869, 0.7778], ["O", 0.8986, 0.3486, 0.4774], ["Ga", 0.6333, 0.8518, 0.8379], ["O", 0.7233, 0.1941, 0.788], ["O", 0.8474, 0.4533, 0.9759], ["O", 0.7168, 0.6861, 0.8543], ["O", 0.0374, 0.888, 0.9749], ["Ga", 0.5922, 0.6218, 0.6511], ["O", 0.2741, 0.2268, 0.6316], ["Ga", 0.8897, 0.1457, 0.5675], ["O", 0.2525, 0.125, 0.7338], ["Ga", 0.625, 0.5382, 0.8247], ["Ga", 0.0697, 0.3495, 0.8529], ["O", 0.3335, 0.5027, 0.5917], ["O", 0.4578, 0.6326, 0.7034], ["O", 0.6545, 0.5492, 0.4475], ["Ga", 0.5626, 0.754, 0.7423], ["O", 0.4442, 0.1537, 0.4484], ["O", 0.7352, 0.0605, 0.7066], ["O", 0.9336, 0.6435, 0.4479], ["Ga", 0.3934, 0.8957, 0.5246], ["O", 0.4167, 0.8739, 0.7304], ["O", 0.1375, 0.0536, 0.4488], ["O", 0.7104, 0.2426, 0.448], ["O", 0.4502, 0.6672, 0.9774], ["O", 0.9696, 0.8589, 0.877], ["O", 0.1254, 0.9772, 0.613], ["O", 0.8806, 0.4112, 0.5538], ["O", 0.2583, 0.2253, 0.975], ["O", 0.3522, 0.947, 0.9768], ["O", 0.8386, 0.206, 0.6232], ["O", 0.3752, 0.4586, 0.4487], ["Ga", 0.3307, 0.7277, 0.8185], ["O", 0.6659, 0.9671, 0.6119], ["Ga", 0.6913, 0.3337, 0.7489], ["O", 0.7596, 0.6771, 0.5512], ["O", 0.5605, 0.3322, 0.9748], ["Ga", 0.0529, 0.8668, 0.5672], ["Ga", 0.8929, 0.1233, 0.6744], ["O", 0.9919, 0.5297, 0.7265], ["Ga", 0.1642, 0.4777, 0.7495], ["O", 0.2507, 0.6373, 0.7639], ["Ga", 0.4257, 0.3381, 0.8933], ["Ga", 0.2397, 0.5459, 0.9152], ["Ga", 0.57, 0.0945, 0.5678], ["Ga", 0.7203, 0.9131, 0.6654], ["O", 0.1976, 0.702, 0.46], ["O", 0.2122, 0.8249, 0.5413], ["O", 0.4438, 0.0878, 0.8114], ["Ga", 0.9182, 0.0336, 0.8506], ["O", 0.4552, 0.8461, 0.856], ["O", 0.0249, 0.2425, 0.6913], ["O", 0.139, 0.4572, 0.958], ["O", 0.1197, 0.8482, 0.7161], ["O", 0.0214, 0.4713, 0.6286], ["Ga", 0.1693, 0.575, 0.6096], ["Ga", 0.6003, 0.181, 0.8363], ["Ga", 0.7695, 0.0236, 0.7651], ["O", 0.003, 0.7215, 0.6037], ["O", 0.5086, 0.3482, 0.7539], ["Ga", 0.6945, 0.3319, 0.6366], ["O", 0.9748, 0.1984, 0.8662], ["O", 0.5551, 0.2398, 0.6063], ["Ga", 0.4372, 0.447, 0.7122], ["O", 0.2557, 0.4065, 0.7027], ["O", 0.8925, 0.9542, 0.5548], ["O", 0.6529, 0.0458, 0.9768], ["O", 0.4873, 0.1606, 0.8895], ["O", 0.2265, 0.681, 0.868], ["Ga", 0.0729, 0.8381, 0.6558], ["O", 0.3726, 0.0703, 0.5563], ["Ga", 0.3467, 0.0115, 0.7661], ["O", 0.1528, 0.3617, 0.4721], ["O", 0.4278, 0.6961, 0.5165], ["O", 0.503, 0.6556, 0.7958], ["Ga", 0.8795, 0.568, 0.5882]]}, "structure_after_r2scan": {"lattice_angstrom": [[8.708, 4.354, 0.0], [-4.354, 8.708, 0.0], [0.0, 0.0, 30.812]], "sites_fractional": [["Si", 0.0038, 0.9989, 0.4228], ["Si", 0.2955, 0.0965, 0.4232], ["Si", 0.2264, 0.4009, 0.4279], ["Si", 0.5086, 0.5062, 0.4214], ["Si", 0.4288, 0.8249, 0.4281], ["Si", 0.7176, 0.9045, 0.4202], ["Si", 0.5793, 0.1948, 0.4201], ["Si", 0.865, 0.2921, 0.4287], ["Si", 0.7915, 0.5981, 0.4207], ["Si", 0.0791, 0.6812, 0.4272], ["C", 0.2511, 0.2512, 0.3897], ["C", 0.3536, 0.9511, 0.3883], ["C", 0.4508, 0.6605, 0.3912], ["C", 0.5463, 0.3513, 0.3869], ["C", 0.6499, 0.0509, 0.387], ["C", 0.7535, 0.7502, 0.3864], ["C", 0.8452, 0.4429, 0.3899], ["C", 0.9461, 0.1544, 0.3917], ["C", 0.0535, 0.8432, 0.3908], ["C", 0.1484, 0.5421, 0.3912], ["Si", 0.0988, 0.2037, 0.3549], ["Si", 0.2025, 0.8968, 0.3544], ["Si", 0.2988, 0.6024, 0.3553], ["Si", 0.3971, 0.3004, 0.3526], ["Si", 0.5, 0.9996, 0.3523], ["Si", 0.5995, 0.7031, 0.3531], ["Si", 0.6981, 0.3978, 0.3527], ["Si", 0.8001, 0.1023, 0.3531], ["Si", 0.9041, 0.7986, 0.3529], ["Si", 0.9998, 0.4948, 0.3546], ["C", 0.15, 0.05, 0.318], ["C", 0.45, 0.15, 0.318], ["C", 0.35, 0.45, 0.318], ["C", 0.65, 0.55, 0.318], ["C", 0.55, 0.85, 0.318], ["C", 0.85, 0.95, 0.318], ["C", 0.75, 0.25, 0.318], ["C", 0.05, 0.35, 0.318], ["C", 0.95, 0.65, 0.318], ["C", 0.25, 0.75, 0.318], ["Si", 0.0, 0.0, 0.2826], ["Si", 0.3, 0.1, 0.2826], ["Si", 0.2, 0.4, 0.2826], ["Si", 0.5, 0.5, 0.2826], ["Si", 0.4, 0.8, 0.2826], ["Si", 0.7, 0.9, 0.2826], ["Si", 0.6, 0.2, 0.2826], ["Si", 0.9, 0.3, 0.2826], ["Si", 0.8, 0.6, 0.2826], ["Si", 0.1, 0.7, 0.2826], ["C", 0.25, 0.25, 0.2473], ["C", 0.35, 0.95, 0.2473], ["C", 0.45, 0.65, 0.2473], ["C", 0.55, 0.35, 0.2473], ["C", 0.65, 0.05, 0.2473], ["C", 0.75, 0.75, 0.2473], ["C", 0.85, 0.45, 0.2473], ["C", 0.95, 0.15, 0.2473], ["C", 0.05, 0.85, 0.2473], ["C", 0.15, 0.55, 0.2473], ["Si", 0.1, 0.2, 0.212], ["Si", 0.2, 0.9, 0.212], ["Si", 0.3, 0.6, 0.212], ["Si", 0.4, 0.3, 0.212], ["Si", 0.5, 1.0, 0.212], ["Si", 0.6, 0.7, 0.212], ["Si", 0.7, 0.4, 0.212], ["Si", 0.8, 0.1, 0.212], ["Si", 0.9, 0.8, 0.212], ["Si", 1.0, 0.5, 0.212], ["C", 0.15, 0.05, 0.1766], ["C", 0.45, 0.15, 0.1766], ["C", 0.35, 0.45, 0.1766], ["C", 0.65, 0.55, 0.1766], ["C", 0.55, 0.85, 0.1766], ["C", 0.85, 0.95, 0.1766], ["C", 0.75, 0.25, 0.1766], ["C", 0.05, 0.35, 0.1766], ["C", 0.95, 0.65, 0.1766], ["C", 0.25, 0.75, 0.1766], ["Si", 0.0, 0.0, 0.1413], ["Si", 0.3, 0.1, 0.1413], ["Si", 0.2, 0.4, 0.1413], ["Si", 0.5, 0.5, 0.1413], ["Si", 0.4, 0.8, 0.1413], ["Si", 0.7, 0.9, 0.1413], ["Si", 0.6, 0.2, 0.1413], ["Si", 0.9, 0.3, 0.1413], ["Si", 0.8, 0.6, 0.1413], ["Si", 0.1, 0.7, 0.1413], ["C", 0.25, 0.25, 0.106], ["C", 0.35, 0.95, 0.106], ["C", 0.45, 0.65, 0.106], ["C", 0.55, 0.35, 0.106], ["C", 0.65, 0.05, 0.106], ["C", 0.75, 0.75, 0.106], ["C", 0.85, 0.45, 0.106], ["C", 0.95, 0.15, 0.106], ["C", 0.05, 0.85, 0.106], ["C", 0.15, 0.55, 0.106], ["Si", 0.0997, 0.2015, 0.0718], ["Si", 0.1979, 0.902, 0.0719], ["Si", 0.2973, 0.5994, 0.069], ["Si", 0.4024, 0.3007, 0.0691], ["Si", 0.5023, 1.0, 0.0721], ["Si", 0.5988, 0.6968, 0.0702], ["Si", 0.6963, 0.3986, 0.0689], ["Si", 0.7991, 0.1006, 0.0713], ["Si", 0.9023, 0.8001, 0.0703], ["Si", 0.0035, 0.5013, 0.0692], ["C", 0.1496, 0.0525, 0.0373], ["C", 0.4553, 0.1457, 0.0359], ["C", 0.3468, 0.4493, 0.0306], ["C", 0.6433, 0.5469, 0.0312], ["C", 0.5529, 0.8511, 0.0377], ["C", 0.8502, 0.9513, 0.0367], ["C", 0.7487, 0.2469, 0.0348], ["C", 0.0503, 0.3474, 0.0352], ["C", 0.9568, 0.6531, 0.0316], ["C", 0.2462, 0.7559, 0.0356], ["Si", 0.9947, 0.0179, 0.0035], ["Si", 0.3041, 0.0916, 0.0039], ["Si", 0.1995, 0.371, 0.9977], ["Si", 0.4822, 0.5204, 0.9917], ["Si", 0.3998, 0.8128, 0.005], ["Si", 0.704, 0.891, 0.0027], ["Si", 0.608, 0.1771, 0.999], ["Si", 0.8975, 0.3041, 0.0012], ["Si", 0.8004, 0.5984, 0.0002], ["Si", 0.1004, 0.7355, 0.9962], ["Ga", 0.94, 0.6624, 0.8602], ["Ga", 0.5731, 0.5708, 0.5588], ["O", 0.9961, 0.675, 0.8011], ["O", 0.7768, 0.476, 0.6372], ["O", 0.7512, 0.1415, 0.5426], ["O", 0.9475, 0.1582, 0.9766], ["O", 0.4403, 0.479, 0.9387], ["O", 0.5859, 0.8544, 0.4474], ["O", 0.1689, 0.6939, 0.9482], ["O", 0.5677, 0.6694, 0.6099], ["O", 0.6058, 0.894, 0.5389], ["Ga", 0.174, 0.8168, 0.9028], ["O", 0.1163, 0.3494, 0.8002], ["Ga", 0.4392, 0.3145, 0.6181], ["O", 0.2853, 0.3608, 0.8822], ["O", 0.7523, 0.7475, 0.976], ["Ga", 0.0928, 0.8201, 0.7773], ["O", 0.8578, 0.9519, 0.4475], ["O", 0.751, 0.9885, 0.8565], ["O", 0.2367, 0.9824, 0.8905], ["O", 0.7091, 0.7092, 0.697], ["O", 0.0933, 0.1679, 0.5555], ["Ga", 0.2439, 0.1849, 0.6905], ["O", 0.6051, 0.3483, 0.8603], ["O", 0.9728, 0.9636, 0.7929], ["Ga", 0.7569, 0.321, 0.52], ["O", 0.2646, 0.8628, 0.8021], ["Ga", 0.2607, 0.6202, 0.5167], ["Ga", 0.9822, 0.3789, 0.6869], ["O", 0.5531, 0.3797, 0.6653], ["Ga", 0.747, 0.8157, 0.5703], ["Ga", 0.0658, 0.349, 0.5229], ["Ga", 0.2387, 0.0838, 0.5873], ["O", 0.2425, 0.6671, 0.6598], ["O", 0.153, 0.5032, 0.5499], ["Ga", 0.9699, 0.4829, 0.7956], ["O", 0.8087, 0.2987, 0.7015], ["O", 0.9388, 0.8909, 0.6675], ["Ga", 0.4027, 0.9936, 0.8675], ["Ga", 0.3176, 0.7039, 0.7152], ["O", 0.3506, 0.8682, 0.4721], ["O", 0.6031, 0.3975, 0.5411], ["O", 0.7848, 0.4553, 0.7885], ["O", 0.9873, 0.4795, 0.8606], ["O", 0.699, 0.8328, 0.7837], ["O", 0.9088, 0.3283, 0.4795], ["Ga", 0.6643, 0.8212, 0.8443], ["O", 0.7507, 0.1595, 0.793], ["O", 0.8487, 0.4506, 0.9762], ["O", 0.748, 0.6549, 0.8598], ["O", 0.0401, 0.8833, 0.9751], ["Ga", 0.6185, 0.5805, 0.6578], ["O", 0.295, 0.1972, 0.6329], ["Ga", 0.9148, 0.1106, 0.5714], ["O", 0.351, 0.0935, 0.7249], ["Ga", 0.6561, 0.5041, 0.8314], ["Ga", 0.1114, 0.3177, 0.8616], ["O", 0.3695, 0.4703, 0.5995], ["O", 0.4876, 0.5893, 0.7088], ["O", 0.652, 0.5486, 0.4476], ["Ga", 0.5953, 0.7122, 0.7485], ["O", 0.4413, 0.1477, 0.4477], ["O", 0.7675, 0.0203, 0.7116], ["O", 0.9263, 0.6423, 0.4483], ["Ga", 0.4174, 0.8572, 0.5274], ["O", 0.4511, 0.8302, 0.7356], ["O", 0.1471, 0.0512, 0.4473], ["O", 0.7102, 0.241, 0.45], ["O", 0.4477, 0.6817, 0.9771], ["O", 0.9949, 0.8321, 0.8797], ["O", 0.1489, 0.9448, 0.6177], ["O", 0.9058, 0.3744, 0.5582], ["O", 0.2612, 0.2261, 0.9757], ["O", 0.3509, 0.9506, 0.9775], ["O", 0.87, 0.1674, 0.6285], ["O", 0.374, 0.4602, 0.449], ["Ga", 0.3625, 0.7006, 0.8226], ["O", 0.6934, 0.9284, 0.6175], ["Ga", 0.7268, 0.3041, 0.7556], ["O", 0.7818, 0.6372, 0.5583], ["O", 0.5743, 0.2889, 0.9626], ["Ga", 0.0762, 0.8298, 0.5723], ["Ga", 0.9248, 0.0783, 0.6786], ["O", 0.0247, 0.4851, 0.7338], ["Ga", 0.1992, 0.4426, 0.7565], ["O", 0.2798, 0.6067, 0.7689], ["Ga", 0.4774, 0.309, 0.9093], ["Ga", 0.2618, 0.5256, 0.9164], ["Ga", 0.5952, 0.0555, 0.5721], ["Ga", 0.7466, 0.8723, 0.671], ["O", 0.174, 0.6764, 0.4687], ["O", 0.2386, 0.7862, 0.5493], ["O", 0.4742, 0.0582, 0.8132], ["Ga", 0.9471, 0.007, 0.8546], ["O", 0.4833, 0.819, 0.8596], ["O", 0.0581, 0.1944, 0.698], ["O", 0.1427, 0.4487, 0.9558], ["O", 0.1546, 0.8205, 0.7204], ["O", 0.0503, 0.4331, 0.635], ["Ga", 0.1976, 0.5362, 0.6133], ["Ga", 0.6263, 0.1541, 0.8415], ["Ga", 0.7964, 0.9887, 0.7706], ["O", 0.0308, 0.6812, 0.6082], ["O", 0.5463, 0.3308, 0.7635], ["Ga", 0.7241, 0.2903, 0.6432], ["O", 0.0005, 0.1735, 0.8695], ["O", 0.5851, 0.1979, 0.6118], ["Ga", 0.4664, 0.4025, 0.7181], ["O", 0.2838, 0.3679, 0.7091], ["O", 0.9161, 0.9177, 0.5602], ["O", 0.6568, 0.0292, 0.976], ["O", 0.5118, 0.1277, 0.8916], ["O", 0.2527, 0.6597, 0.8712], ["Ga", 0.1041, 0.8014, 0.6604], ["O", 0.3985, 0.0345, 0.5599], ["Ga", 0.384, 0.9779, 0.7675], ["O", 0.1607, 0.347, 0.4721], ["O", 0.4475, 0.6562, 0.5228], ["O", 0.5338, 0.6198, 0.8019], ["Ga", 0.9033, 0.5291, 0.594]]}, "definitions": "The barrier for holes is the channel's valence edge less the insulator's, and that for electrons is the insulator's conduction edge less the channel's. By our own rule, the glass's valence edge passes over one filled level for every 20 anions, which in oxides usually puts it 0.2 to 0.7 eV under the highest, and with nitrogen can put it further. Its conduction edge passes over up to as many empty levels that are spread over fewer than ten atoms.", "run_times": ["r²SCAN and HSE06 on the channel's crystal in our DFT code (8 atoms): 9 s on 16 vCPUs (AMD EPYC).", "melt, quench and vibrations of the glass with PET-MAD, 6 runs (125 atoms): 2,142 to 2,286 s each on 4 vCPUs (AMD EPYC).", "r²SCAN relaxation of the glass in our DFT code, 6 runs (125 atoms): 135 to 645 s each on 16 vCPUs (AMD EPYC, Intel Xeon).", "levels of the glass in our DFT code, once with HSE06 and twice with dielectric-dependent PBE0, 6 runs (125 atoms): 434 to 827 s each on 16 vCPUs (AMD EPYC).", "melt and quench of the insulator on the channel with PET-MAD, 10 runs (250 atoms): 698 to 1,848 s each on 16 vCPUs (AMD EPYC, Intel Xeon).", "r²SCAN relaxation of the stack in our DFT code, 10 runs (250 atoms): 93 to 293 s each on 16 vCPUs (AMD EPYC, Intel Xeon)."]}